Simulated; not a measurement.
{"formula": "SrSn2O3", "space_group": "Pcca", "property": "Seebeck coefficient against doping and temperature", "of": {"carriers": "holes"}, "method": {"name": "Boltzmann equation at a constant relaxation time, on r²SCAN's bands with spin–orbit coupling and without rVV10", "program": "The DFT code and BoltzTraP2 26.3.1", "known_error": "In our only tests with gaps over 1 eV in r²SCAN, on three oxides and TiCoSb, whose gaps reach 2.2 eV, it fell short of all 14 measured coefficients, typically by a third. Our checks add no k-points between the lines that a note describes, so a value can occasionally be off by several times what they show, above all where many bands cross near an edge, as in a supercell."}, "notes": ["Each mass is that of one parabolic band with as many holes and the same conductivity or Seebeck coefficient.", "The values without an axis are for grains of all orientations side by side.", "While one sign of carrier conducts, the coefficient depends on how the relaxation time changes with energy, and not on its length. The second set of values has scattering in proportion to the density of states, which in doped crystals missed measurements by more, nearly always falling short, and sometimes had the wrong sign.", "Doping only moves the Fermi level in the static crystal's bands, which is crude at 10²¹ per cm³. Phonon drag and polarons are left out, and whether the crystal can be so doped or so heated isn't calculated.", "The remaining notes are on the crystal's structure and ground state.", "The gap in r²SCAN+rVV10 is typically 20 to 30% too narrow, by our tests."], "caution": "Some of these results are doubtful; see the notes after them.", "structure": {"cell": {"a": 5.686, "b": 9.64, "c": 9.831}, "sites": [["Sr", "4d", 0.25, 0, 0.1241], ["Sn", "8f", 0.1326, 0.2878, 0.4097], ["O", "4c", 0, 0.164, 0.25], ["O", "8f", 0.0722, 0.1637, 0.9511]], "relaxed_in": "r²SCAN+rVV10", "starting_structure": "a calculated one from the Open Quantum Materials Database"}, "values": {"net_doping_per_cm3": [1e+18, 1e+19, 1e+20, 1e+21], "seebeck_coefficient_microvolt_per_K": {"300 K": [651, 454, 266, 110], "600 K": [746, 547, 350, 160], "900 K": [787, 588, 390, 196]}, "seebeck_coefficient_with_scattering_by_density_of_states_microvolt_per_K": {"300 K": [546, 349, 161, 49], "600 K": [672, 474, 280, 114], "900 K": [745, 547, 351, 172]}, "seebeck_coefficient_by_axis_microvolt_per_K": {"a": {"300 K": [663, 466, 279, 119], "600 K": [755, 556, 359, 166], "900 K": [789, 591, 392, 195]}, "b": {"300 K": [634, 437, 249, 88], "600 K": [725, 526, 329, 139], "900 K": [774, 576, 378, 187]}, "c": {"300 K": [673, 476, 291, 141], "600 K": [773, 574, 377, 184], "900 K": [807, 609, 411, 213]}}, "conductivity_over_relaxation_time_1e18_per_ohm_m_s": {"300 K": [0.0095, 0.094, 0.88, 6.3], "600 K": [0.0059, 0.059, 0.57, 4.9], "900 K": [0.0045, 0.045, 0.45, 4.0]}, "conductivity_over_relaxation_time_by_axis_1e18_per_ohm_m_s": {"a": {"300 K": [0.011, 0.11, 1.1, 8.2], "600 K": [0.0076, 0.076, 0.74, 6.6], "900 K": [0.006, 0.06, 0.59, 5.4]}, "b": {"300 K": [0.014, 0.13, 1.2, 7.8], "600 K": [0.0072, 0.071, 0.69, 5.5], "900 K": [0.0051, 0.051, 0.5, 4.3]}, "c": {"300 K": [0.0037, 0.037, 0.35, 3.0], "600 K": [0.0029, 0.029, 0.29, 2.7], "900 K": [0.0025, 0.025, 0.25, 2.4]}}, "fermi_level_below_the_valence_band_top_eV": {"300 K": [-0.13, -0.07, 0.0, 0.08], "600 K": [-0.33, -0.21, -0.09, 0.05], "900 K": [-0.55, -0.37, -0.19, 0.0]}, "conductivity_mass_in_electron_masses": {"300 K": [3.0, 3.0, 3.2, 4.5], "600 K": [4.8, 4.8, 4.9, 5.8], "900 K": [6.2, 6.2, 6.3, 7.0]}, "seebeck_mass_in_electron_masses": {"300 K": [3.4, 3.4, 3.6, 4.0], "600 K": [3.5, 3.5, 3.5, 3.3], "900 K": [3.2, 3.2, 3.2, 3.1]}, "highest_power_factor_over_relaxation_time_1e10_W_per_m_K2_s": {"300 K": 8.8, "600 K": 13, "900 K": 15}, "doping_at_that_power_factor_per_cm3": {"300 K": 5e+20, "600 K": 7e+20, "900 K": 1e+21}, "seebeck_coefficient_at_that_power_factor_microvolt_per_K": {"300 K": 157, "600 K": 184, "900 K": 196}, "gap_of_these_bands_eV": 2.34}, "ground_state": {"method": "r²SCAN+rVV10", "program": "dft", "energy_above_hull_meV_per_atom": 139, "magnetic_order": "none"}, "notes_on_the_results": {"notes": ["The bands have a gap of 2.34 eV, against a gap of 2.34 eV without spin–orbit coupling.", "Within 0.3 eV of their top, the valence bands have maxima at Γ (one valley), at a point near k = (0.31, 0.5, 0) (2 valleys, 0.06 eV lower) and at a point near k = (0, 0.12, 0) (2 valleys, 0.26 eV lower). Here k is in the reciprocal axes of the conventional cell. Valleys with a barrier of under 15 meV between them count as one. Where two bands cross, the interpolation can make the crossing look like a valley.", "The sums count the calculated bands' states within 1.2 eV of the band edges, with BoltzTraP2's limit on the Fermi function's argument (fd._FD_XMAX) set to 60. For the second set, our script finds the mean squared velocity at each energy in bins of 0.005 meV, on up to eight randomly shifted k-meshes.", "BoltzTraP2 interpolated the bands from 373 k-points that symmetry leaves distinct, and misses further points near the edges by about 3 meV. The crystal's lattice planes lie up to 9.8 Å apart, so each k-point near a band edge was put on a line of 12 across the zone, at right angles to those planes. As a check, the sums were repeated with lines of half as many, and with a Fourier series that is smoother from one line to the next, each time with other random shifts. That changes the given tables of Seebeck coefficients and conductivities by 3% or less, with a coefficient's size taken as at least 86 μV/K and at most 500.", "The highest power factor is sought among the dopings of 10¹⁷ to 10²¹ per cm³ that give the coefficient the carriers' own sign, and leave the Fermi level within 0.5 eV of the gap. At 900 K it is still rising at one of those limits."]}, "run_times": {"this_property": ["r²SCAN single point, 2 runs (24 atoms): 9 s (16 k-points) and 24 s (72 k-points) on 4 vCPUs (AMD EPYC 9R45).", "r²SCAN single point with band energies, 3 runs (24 atoms, 16 k-points): from 20 s (bands at 10 k-points) to 46 s (bands at 25 k-points) on 4 vCPUs (Intel Xeon Platinum 8488C), summing to 1.8 min.", "r²SCAN+SOC single point with band energies, 3 runs (24 atoms, 16 k-points): from 30 s (bands at 20 k-points) to 2.2 min (bands at 121 k-points) on 16 vCPUs (AMD EPYC), summing to 4.0 min.", "r²SCAN+SOC single point with band energies, 2 runs (24 atoms, 16 k-points): 2.0 min (bands at 105 k-points) and 3.0 min (bands at 104 k-points) on 16 vCPUs (Intel Xeon).", "BoltzTraP2, band interpolation and Boltzmann transport, 3 runs (24 atoms, 12 bands): from 8 s to 12 s (both of those: 373 irreducible k-points) on 4 vCPUs (AMD EPYC), summing to 29 s.", "BoltzTraP2, band interpolation and search for valleys (24 atoms, 12 bands, 170 irreducible k-points): 2 s on 4 vCPUs (AMD EPYC).", "Together these used 2.6 vCPU-hours."]}}